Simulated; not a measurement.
{"subject": "Diffusion of one F adatom on Re(0001)", "series": ["Adatoms on Re(0001), in which the adatom changes", "F adatoms on metals' close-packed faces, in which the substrate's metal changes"], "substrate": "The cell has Re₆₄ and one adatom, in 11.01 × 11.01 Å at 60°, and is 22.2 Å high. It was cut from the hcp crystal (a = 2.752 Å in r²SCAN+rVV10, and r²SCAN+rVV10's c/a of 1.618), with close-packed rows along x, and its lowest 32 atoms are held. The clean slab was relaxed in each semilocal method, also from one random shake, which found nothing lower by over 0.02 eV. No other reconstruction was tried, whatever the real face does.", "method": {"r²SCAN+rVV10": "Plane-wave PAW in the DFT code, with a cutoff of 570 eV (the middle of a smooth one), 3 × 3 k-points centred on Γ, Gaussian smearing of 0.15 eV extrapolated to zero, and a dipole correction. Sites and saddles were run without spin, unless a test of each found a lower magnetic state. Each site and saddle is converged to 0.03 eV/Å on DFT's own forces, and each saddle's DFT curvature along its path is negative or nearly zero, unless a doubt says otherwise. Forces had an SCF tolerance of 1e-6 eV an atom, which is looser than the default. Each energy had the default, and the program's search for lower electronic states.", "PBEsol": "Converged in the same way at its own lattice constant (-0.0%), with a cutoff of 510 eV. Its points began at r²SCAN+rVV10's, and it had no search of its own for other sites or paths.", "RPBE": "Converged in the same way at its own lattice constant (+1.2%), with a cutoff of 510 eV. r²SCAN+rVV10's points didn't give its barriers, so it had a search of its own, from those paths.", "search": "The learned potential PET-MAD-S v1.6.0, corrected to this case's 13 r²SCAN+rVV10 points, proposed the structures. From 6 unlike places it found 2 sites and traced 3 paths between sites. Exchange with the surface's atoms isn't covered. Every energy here is DFT's, but which sites a saddle joins, and the stability of each point in other directions, rest on that corrected potential.", "left_out": "The energies have no zero-point or thermal part, and no spin–orbit coupling. The cell is neutral, and the surface has no defects but those named."}, "known_errors": ["Against 87 measured barriers on flat faces, mostly of metals, r²SCAN+rVV10's median error is 26% (0.08 eV), more often too high than too low, which misses our mark of 20%. Between cases that share an adatom or a substrate and differ by over 0.1 eV, it has the right order in 169 of 186 pairs, with a mean error of 47% of the mean difference. The measurements have errors too, and those of different laboratories sometimes differ severalfold. On the 67 that all three have, the median errors are 25% in r²SCAN+rVV10, 26% in PBEsol and 19% in RPBE.", "Against 26 measured adsorption energies of metal atoms, nearly all on metals, r²SCAN+rVV10's median error is 26% (0.53 eV; always guessing the measured median gives 15%), and it binds too strongly in 21. That misses our mark of 10%.", "A harder search from other starts, begun on another potential, was made for 24 random cases of this sort. It changed none of 31 barriers by over 0.03 eV, and 2 more had a value in only one of the searches. Rearranged structures are only met by chance, and it met one over 0.1 eV below the usual search's lowest in 1 of those cases. In one its lowest site was 1.6 eV (20%) higher.", "In 15 random cases on flat metals, two more layers with a finer k-mesh and more vacuum changed barriers by a mean of 0.01 eV (2% of their mean size) and at most 0.03 eV, and adsorption energies by a mean of 0.04 eV (1% or less of their mean size) and at most 0.14 eV. In 1 case the larger cell gave no barrier. In one more the two cells' lowest sites were unlike structures, 2.8 eV apart.", "In 11 random cases on flat metals, a wider cell changed barriers by a mean of 0.01 eV (3% of their mean size) and at most 0.07 eV, and adsorption energies by a mean of 0.04 eV (1% of their mean size) and at most 0.11 eV. In one more the two cells' lowest sites were unlike structures, 1.1 eV apart."], "meanings": "An adsorption energy is from the clean slab and the free atom, and is negative where the atom binds. A barrier for hopping is the highest saddle on the lowest route that was found from the adatom's lowest site to a copy of it, less that site's energy. A structure counts as rearranged, and not as a site, if an atom of the slab has left its place, or if the adatom lies over 2 Å below where it would touch the slab from above (by covalent radii).", "doubts": ["Some of these results are doubtful; see the notes after them."], "energies_eV": {"barrier for hopping, in the easiest direction": {"r²SCAN+rVV10": 0.312, "PBEsol": 0.229, "RPBE": 0.149}, "adsorption energy": {"r²SCAN+rVV10": -4.458, "PBEsol": -4.647, "RPBE": -3.946}}, "agreement_between_methods": ["The barrier for hopping spans 0.163 eV among these 3 methods, or 71% of their mean size.", "The adsorption energy spans 0.701 eV among these 3 methods, or 16% of their mean size.", "They agree on the sign of each energy that more than one of them gives."], "rates_per_second": {"about": "At 25, 100, 250 and 400 °C, for crossing one copy of that saddle from the site that its barrier counts from, by transition-state theory with no tunnelling or recrossing. Every method takes r²SCAN+rVV10's prefactors, which treat the adatom alone, on a held slab, as a quantum harmonic oscillator. The prefactors haven't been checked against measurements, and an error of 0.1 eV in a barrier changes a rate 49-fold at 25 °C and 5.6-fold at 400 °C.", "hopping, in the easiest direction": {"prefactor": "1.2e13, 1.2e13, 1.2e13, 1.2e13 (from vibrations of 6.4, 6.4 and 10.6 THz at the site, and 3.6 and 10.6 THz across the saddle)", "note": "The barrier is under 3 kT from 400 °C in RPBE. The motion is then no longer by separate hops, and the rate is only a scale.", "r²SCAN+rVV10": "6.6e7, 7.4e8, 1.2e10, 5.4e10", "PBEsol": "1.7e9, 9.8e9, 7.3e10, 2.3e11", "RPBE": "3.8e10, 1.2e11, 4.3e11, 9.0e11", "fastest_over_slowest": "5.7e2, 1.6e2, 37, 17"}}, "routes_in_r²SCAN+rVV10": {"barrier for hopping, in the easiest direction": "Routes of this height span the whole plane. On the corrected potential one of them has 1 move, of 2.8 Å, and advances by (-2.8, 0.0) Å."}, "sites_and_saddles_in_r²SCAN+rVV10": {"lowest site": {"place": "an hcp hollow (above an atom of the second layer)", "nearest_neighbours_A": "3 Re at 2.21", "height_over_the_clean_slab's_outermost_atom_A": 1.49, "most_displaced_atom_of_the_slab": "Re, by 0.08 Å", "adatom's_Bader_charge_e": -0.7, "adatom's_Hirshfeld_moment_muB": 0.0, "change_in_the_work_function_eV": 0.0, "atoms_around_the_adatom_A": "F 0.00 0.00 0.00; Re -1.44 -0.83 -1.46; Re 1.44 -0.83 -1.46; Re 0.00 1.66 -1.46; Re 0.00 0.00 -3.53; Re 0.00 -3.21 -1.49; Re -2.78 1.61 -1.49; Re 2.78 1.61 -1.49"}, "saddle of the hop": {"energy_over_the_lowest_site_eV": 0.312, "place": "an fcc hollow (above no atom of the second layer)", "nearest_neighbours_A": "1 Re at 2.27, 1 Re at 2.28, 1 Re at 2.29", "height_over_the_clean_slab's_outermost_atom_A": 1.69, "most_displaced_atom_of_the_slab": "Re, by 0.05 Å", "adatom's_Bader_charge_e": -0.7, "adatom's_Hirshfeld_moment_muB": 0.0, "change_in_the_work_function_eV": 0.06, "adatom's_rough_share_of_the_motion_along_the_path": 0.9, "atoms_around_the_adatom_A": "F 0.00 0.00 0.00; Re 1.35 0.79 -1.65; Re -0.01 -1.57 -1.65; Re -1.38 0.79 -1.65; Re 2.77 -1.60 -1.70; Re -0.01 3.21 -1.71; Re -2.79 -1.60 -1.70; Re 1.36 -0.79 -3.76; Re -0.01 1.59 -3.76; Re -1.39 -0.79 -3.76"}}, "in_the_other_searches": {"RPBE": {"lowest site": {"place": "the site atop an atom", "nearest_neighbours_A": "1 Re at 1.94", "size_of_the_adatom's_moment_muB": 0.0}, "saddle of the easiest hop": {"place": "0.3 Å from a bridge", "nearest_neighbours_A": "1 Re at 2.07", "size_of_the_adatom's_moment_muB": 0.0}}}, "clean_surface": {"work_function_eV": {"r²SCAN+rVV10": 5.11, "PBEsol": 5.07, "RPBE": 4.8}, "top_layer's_d_band_centre_from_the_Fermi_level_eV": {"r²SCAN+rVV10": {"Re": -0.39}}}, "free_atom": {"moment_muB": {"r²SCAN+rVV10": 1.0, "PBEsol": 1.0, "RPBE": 1.0}}, "notes_on_the_results": {"doubts": ["The separate search in RPBE gave a lower barrier for hopping in the easiest direction. Its saddle isn't quite r²SCAN+rVV10's, so the difference may be a missed path's, and not the functional's."]}, "run_times": ["r²SCAN+rVV10 relaxation of a bulk metal in the DFT code (2 atoms): 15 s on 8 vCPUs (AMD EPYC).", "r²SCAN+rVV10 relaxation of a clean slab (64 atoms): 492 s on 16 vCPUs (AMD EPYC).", "search for sites and paths on the learned potential PET-MAD-S v1.6.0 (65 atoms): 103 s on 8 vCPUs (AMD EPYC).", "r²SCAN+rVV10 single points that steer the search in the DFT code, 3 runs (65 atoms): 10 to 18 s each on one H100.", "search for sites and paths on the learned potential PET-MAD-S v1.6.0, corrected to the DFT points so far, 6 runs (65 atoms): 104 to 277 s each on 8 vCPUs (AMD EPYC, Intel Xeon).", "r²SCAN+rVV10 points that settle a minimum, and its search for lower states, in the DFT code, 2 runs (65 atoms): 42 to 43 s each on one H100.", "r²SCAN+rVV10 points that settle a saddle, and its search for lower states, in the DFT code (65 atoms): 53 s on one H100.", "r²SCAN+rVV10 single point of a clean slab, with the search for lower states, in the DFT code (64 atoms): 41 s on one H100.", "r²SCAN+rVV10 states of a free atom in the DFT code (1 atoms): 36 s on 8 vCPUs (AMD EPYC).", "r²SCAN+rVV10 single points for the adatom's vibrations in the DFT code, 2 runs (65 atoms): 31 to 37 s each on one H100.", "PBEsol relaxation of a bulk metal in the DFT code (2 atoms): 9 s on 8 vCPUs (AMD EPYC).", "PBEsol relaxation of a clean slab, 2 runs (64 atoms): 19 to 189 s each on 16 vCPUs (AMD EPYC).", "PBEsol single point of a clean slab, with the search for lower states, in the DFT code (64 atoms): 19 s on one H100.", "PBEsol states of a free atom in the DFT code (1 atoms): 11 s on 8 vCPUs (AMD EPYC).", "PBEsol points that settle a minimum, and its search for lower states, in the DFT code, 2 runs (65 atoms): 30 to 34 s each on one H100.", "PBEsol points that settle a saddle, and its search for lower states, in the DFT code (65 atoms): 36 s on one H100.", "RPBE relaxation of a bulk metal in the DFT code (2 atoms): 8 s on 8 vCPUs (AMD EPYC).", "RPBE relaxation of a clean slab, 2 runs (64 atoms): 14 to 177 s each on 16 vCPUs (AMD EPYC).", "RPBE single point of a clean slab, with the search for lower states, in the DFT code (64 atoms): 19 s on one H100.", "RPBE states of a free atom in the DFT code (1 atoms): 22 s on 8 vCPUs (AMD EPYC 9755).", "RPBE points that settle a minimum, and its search for lower states, in the DFT code, 2 runs (65 atoms): 32 to 51 s each on one H100.", "RPBE points that settle a saddle, and its search for lower states, in the DFT code (65 atoms): 62 s on one H100.", "RPBE single points that steer the search in the DFT code (65 atoms): 11 s on one H100."]}